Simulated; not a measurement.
{"film": "amorphous In–Ga–Zn oxide (In:Ga:Zn = 1:2:1)", "defect": "an oxygen vacancy", "method": "Plane-wave PAW DFT in VASP 6.6.1, with the potentials In_d, Ga_d_GW, Zn, O and H, at 450 eV, in a periodic amorphous cell of about 72 metal atoms, made self-consistent at the one k-point (¼, ¼, ¼). Each run begins with a rough one in PBEsol, which in a charged cell gives a BRMIX warning, as it starts from neutral atoms. Every run is a single point at a structure that r²SCAN relaxed in our DFT code, in a cell that a learned potential had quenched. A defect's structure is a minimum from a search about one site. It needn't be the lowest there, nor its charge the stable one. The cell has one defect for about 100 O, and a uniform background cancels any charge. Its O are matched to the perfect film's by the least movement, which also names any vacant site, and a distance from the defect is from the nearest of that site and its H. The O K edge is the absorption of X-rays by one O's 1s electron, in the dipole approximation, as the mean of three polarisations. The cell is made self-consistent, without spin, with a whole 1s electron or half of one taken from that O and from the cell, in the meta-GGA r²SCAN or LAK. With that density held, the empty levels are found at four special k-points. A line's energy is its level, plus the cost in total energy of the whole hole in the same functional, plus one constant for each method, which puts crystalline ZnO's highest peak at 537.6 eV, the median of seven published spectra, which span 1.1 eV. Lines are Gaussians, 1 eV wide at half height, and there are no vibrations or excitations of a second electron. Everything is for 528 to 548 eV. The edge is where the cross-section first reaches 0.25 Mb, the mean energy is weighted by it, and a peak is a maximum that stands out by 3% of the highest. An initial-state shift is the depth of r²SCAN's 1s level with no hole, less the mean in the perfect cell. For that, the levels of the half of the atoms that lie furthest from the defect are aligned with the perfect cell's. The O is the hydroxyl's, or at a vacancy the one within 4 Å whose level the vacancy changes most, up or down. It's compared with the O at the same site of the perfect film. A film's spectrum would be the mean over all its O. The initial-state shifts aren't corrected for the charged defect's periodic images or background. In, Ga and Zn count as bonded to O within 2.65, 2.35 and 2.5 Å, and to H within 2.45, 2.2 and 2.25, and H to O within 1.3.", "film's_making": "The film is modelled by 8 cubic, periodic and stoichiometric cells of 171 atoms, with no surface and no hydrogen of their own. A learned potential cooled each from a melt, at 10 K/ps from 1,900 to 700 K, at no pressure. r²SCAN relaxed the cells to zero pressure, though a cube keeps a shear stress of about 1 GPa, and aged them: it put a vacancy (neutral, and +2) or a proton at each O, or a hydride beside each metal atom, relaxed, undid that and relaxed again, and kept any form that was over 0.04 eV lower with no O–O or metal–metal bond. A wider search can still find lower ones. A sputtered or ALD film isn't made so, and its structure may differ.", "known_errors": "At three sites in r²SCAN with a whole hole, a 3×3×3 mesh in place of the four k-points changed the cross-section by 1% on average, and moved the edge and peaks by at most 0.1 eV, though a faint peak can come or go. No larger cell was tried, and no second code has repeated a spectrum.", "lab_check": "Six measured peaks of crystalline β-Ga₂O₃, In₂O₃ and Mg(OH)₂ were compared with our nearest ones. On the scale that we had fixed beforehand, from the highest peaks of ZnO and MgO, r²SCAN's with a whole hole were 1.0 eV off on average, or 30% of the peaks' spacing, which misses our bar of 15%. That matched different peaks of MgO, so after seeing the spectra we set the scale here on ZnO alone. On it the miss is 0.5 eV (15%) with a whole hole in either functional, which is no fresh test. Half a hole does as well on the oxides, but gives no separate first peak in the hydroxide. The heights weren't checked, and we found no measured spectrum of a film like these or of a defect.", "series": "O K edges: oxygen vacancies in amorphous In–Ga–Zn oxide (In:Ga:Zn = 1:2:1)", "cell": {"name": "cell 8, site 164", "atoms_with_no_defect": "In18 Ga36 Zn18 O99", "side_Å": 12.93, "film's_density_g/cm³": 5.66}, "charge": "+2", "metals_about_the_vacant_site_in_the_perfect_film": "Ga2Zn", "atoms_within_4_Å_of_the_defect_or_described_below,_by_their_numbers_in_this_cell,_xyz_in_Å": "the vacant site: 0.00 0.00 0.00; Ga 19: 0.35 -0.22 -1.89; O 115: -1.37 -0.71 -1.41; Zn 54: 1.15 0.06 2.02; O 95: -1.70 0.97 1.31; Ga 29: -2.59 0.10 -0.10; O 163: 2.20 -0.07 -1.46; O 100: 1.61 -1.66 1.30; O 169: -0.04 1.43 -2.67; O 129: 2.48 1.30 1.46; O 116: -0.26 -0.53 3.13; O 107: 1.28 2.92 -0.16; Zn 67: -1.36 2.43 -1.66; Zn 64: 2.67 1.73 -0.66; Zn 59: 2.97 -1.42 -0.11; Zn 63: -1.38 2.93 1.41; O 164: 0.85 -1.55 -3.06; O 118: -2.99 1.57 -1.12; Ga 26: -1.80 0.50 3.14; O 166: 0.15 2.65 2.72; O 109: 0.23 -3.76 -0.67; Ga 33: 1.69 3.06 1.72; Ga 27: -2.18 -0.96 -3.17", "about_this_form": ["A wider search in r²SCAN has since found a lower form at this site and charge."], "O": "atom 115", "is": "the most changed O within 4 Å", "neighbours_(and_how_many_O_each_metal_has)": "Ga at 1.85 Å (4 O), Ga at 1.95 Å (4 O), Ga at 1.97 Å (4 O)", "from_the_defect_Å": 2.09, "in_the_perfect_film": "Ga at 1.82 Å (4 O), Ga at 1.95 Å (5 O), Ga at 1.98 Å (5 O)", "moved_from_there_Å": 0.62, "initial-state_shift_in_r²SCAN_eV": 0.96, "of_which_the_change_from_the_perfect_film_eV": 0.9, "absorption_in_the_perfect_film": {"cross-section_in_Mb_at_every_0.5_eV_from_528_eV": {"r²SCAN, whole hole": "0.00 0.00 0.00 0.00 0.00 0.00 0.01 0.03 0.08 0.20 0.38 0.62 0.85 1.05 1.11 0.95 0.86 0.91 0.83 0.75 0.79 0.85 0.83 0.76 0.70 0.68 0.68 0.60 0.49 0.40 0.35 0.32 0.32 0.35 0.36 0.33 0.30 0.30 0.34 0.37 0.37", "r²SCAN, half a hole": "0.00 0.00 0.00 0.00 0.00 0.01 0.02 0.06 0.11 0.20 0.32 0.48 0.62 0.83 1.06 1.06 1.02 1.00 0.87 0.85 0.92 0.97 0.96 0.95 0.91 0.95 0.99 0.87 0.71 0.57 0.47 0.41 0.40 0.42 0.41 0.38 0.35 0.38 0.42 0.42 0.40", "LAK, whole hole": "0.00 0.00 0.00 0.00 0.00 0.00 0.01 0.03 0.09 0.21 0.41 0.63 0.85 0.99 1.02 0.91 0.87 0.89 0.80 0.72 0.78 0.81 0.78 0.70 0.65 0.64 0.66 0.60 0.48 0.40 0.35 0.32 0.33 0.36 0.35 0.32 0.29 0.30 0.34 0.37 0.36"}, "peaks_in_eV_(and_Mb)": {"r²SCAN, whole hole": "534.9 (1.12), 536.5 (0.91), 538.6 (0.85), 544.8 (0.36)", "r²SCAN, half a hole": "535.2 (1.09), 538.5 (0.97), 540.8 (0.99)", "LAK, whole hole": "534.8 (1.03), 538.5 (0.81), 544.6 (0.37)"}, "edge_eV": {"r²SCAN, whole hole": 532.66, "r²SCAN, half a hole": 532.73, "LAK, whole hole": 532.61}, "mean_energy_eV": {"r²SCAN, whole hole": 538.85, "r²SCAN, half a hole": 539.29, "LAK, whole hole": 538.85}}, "absorption_with_the_defect": {"cross-section_in_Mb_at_every_0.5_eV_from_528_eV": {"r²SCAN, whole hole": "0.00 0.00 0.00 0.00 0.00 0.00 0.02 0.11 0.25 0.33 0.58 0.93 1.16 1.20 0.98 0.76 0.69 0.70 0.78 0.83 0.70 0.61 0.61 0.58 0.52 0.54 0.59 0.55 0.49 0.48 0.46 0.41 0.38 0.40 0.42 0.38 0.32 0.30 0.32 0.34 0.38", "r²SCAN, half a hole": "0.00 0.00 0.00 0.00 0.00 0.00 0.02 0.09 0.21 0.35 0.49 0.67 0.94 1.17 1.20 1.02 0.82 0.83 0.99 0.96 0.81 0.76 0.80 0.76 0.70 0.73 0.70 0.63 0.63 0.64 0.58 0.50 0.49 0.52 0.50 0.42 0.37 0.37 0.38 0.42 0.46", "LAK, whole hole": "0.00 0.00 0.00 0.00 0.00 0.00 0.04 0.17 0.27 0.33 0.63 0.95 1.11 1.11 0.92 0.74 0.69 0.71 0.77 0.77 0.64 0.55 0.57 0.55 0.50 0.52 0.58 0.55 0.47 0.45 0.44 0.41 0.40 0.42 0.43 0.37 0.30 0.28 0.30 0.33 0.37"}, "peaks_in_eV_(and_Mb)": {"r²SCAN, whole hole": "534.3 (1.22), 537.4 (0.84), 541.0 (0.59)", "r²SCAN, half a hole": "534.8 (1.22), 537.2 (1.01), 539.1 (0.80), 544.6 (0.52)", "LAK, whole hole": "534.2 (1.14), 537.2 (0.79), 541.1 (0.58)"}, "edge_eV": {"r²SCAN, whole hole": 531.99, "r²SCAN, half a hole": 532.14, "LAK, whole hole": 531.82}, "mean_energy_eV": {"r²SCAN, whole hole": 538.63, "r²SCAN, half a hole": 539.02, "LAK, whole hole": 538.58}}, "change_from_the_perfect_film_eV": {"edge": {"r²SCAN, whole hole": -0.67, "r²SCAN, half a hole": -0.59, "LAK, whole hole": -0.79}, "mean energy": {"r²SCAN, whole hole": -0.22, "r²SCAN, half a hole": -0.27, "LAK, whole hole": -0.27}}, "run_times": ["r²SCAN ground state, with core levels and field gradients, in VASP, 2 runs (170 to 171 atoms): 720 to 934 s each on 16 vCPUs (AMD EPYC, Intel Xeon).", "r²SCAN single point with a core hole, and its absorption at that density, in VASP, 2 runs (170 to 171 atoms): 2,023 to 2,696 s each on 16 vCPUs (AMD EPYC, Intel Xeon).", "r²SCAN single point with half a core hole, and its absorption at that density, in VASP, 2 runs (170 to 171 atoms): 2,346 to 3,181 s each on 16 vCPUs (AMD EPYC).", "LAK single point with a core hole, and its absorption at that density, in VASP, 2 runs (170 to 171 atoms): 2,493 to 2,666 s each on 16 vCPUs (AMD EPYC, Intel Xeon).", "LAK ground state, with core levels and field gradients, in VASP, 2 runs (170 to 171 atoms): 942 to 1,080 s each on 16 vCPUs (AMD EPYC)."]}